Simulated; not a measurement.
{"property": "capture of carriers at a defect's level", "host": "zinc-blende GaAs", "formula": "GaAs", "space_group": "F-43m", "defect": "N on a site of As next to an interstitial H", "symbol": "N_As–H_i", "level": "(0/-1)", "method": "Every value is calculated by DFT, and not measured, in our plane-wave PAW DFT code. Each is under its method's name: the screened hybrid HSE06; DD-r²SCAN, which is r²SCAN with a share of 1/ε∞ = 0.086 of unscreened exact exchange; the middle-range hybrid HISS; or plain r²SCAN, whose gap is too narrow. The cell has 216 sites, on r²SCAN's lattice, with one mean-value k-point and smooth cutoffs centred on 480 eV (HSE06 and HISS) and 510 eV (DD-r²SCAN and r²SCAN). The defect's runs and the band edges take large frozen cores for As. Each charge's start came from a search of many sites, shapes and spins in r²SCAN and HSE06, on an earlier build. HSE06 relaxed those starts. To find two states that a downhill path joins, one charge's structure is then given the other charge and relaxed. Each method relaxed both states at those spins, and followed each along the line through the minima, with closed shells kept unpolarised. Lower electronic states were searched for at both minima's structures, and not at the other points. The points take a looser SCF tolerance than the default, which moved a test's energy by under 0.2 meV. Where the carrier leaves its orbital on the defect, the difference of the two curves is extended as a straight line. Levels have Kumagai and Oba's correction (Phys. Rev. B 89, 195205), and count from that method's own band edges. The ions beyond the cell are added, as a second vibration that a point charge displaces, to the relaxation energies, Huang–Rhys factors, light, barriers and cross-sections. Cross-sections follow Alkauskas, Yan and Van de Walle (Phys. Rev. B 90, 075202), on each method's anharmonic curves. All take HSE06's electron–phonon coupling with the bands within 26 meV of the edge, uncorrected for the cell's charge, and a point charge's Sommerfeld factor at HSE06's harmonic mean mass. That analysis is by our own code. There is no spin–orbit coupling, dispersion term, vibrational entropy or narrowing of the gap by vibrations.", "lab_check": {"result": "This kind missed most of the marks that were set before it was compared with measurements. Only its levels passed. The figures are HSE06's, mostly for Si, Ge and GaN, and no gate oxide or silicon nitride was checked.", "levels": "Passed in HSE06 and DD-r²SCAN, and missed in the other two. 55 of 57 were found, and missed by 0.13 eV on average (10% of the gap), and by up to 0.67. DD-r²SCAN's missed by 0.13, HISS's by 0.18 and r²SCAN's by 0.28. Differences within a host missed by 0.14 eV, which is 90% of their mean size, though those over 0.2 eV had the right sign in 93% of pairs. The only three in oxides (Ga₂O₃ and ZnO) were all about 0.4 eV too shallow (34 to 71% of their depth). HSE06's gaps of GaN and AlN are 8% too narrow, and the other hybrids' 5 to 16% too wide. Oxides' gaps may be further off.", "relaxation_energies": "Missed. 20 were too large by 0.17 eV on average (53% of the measured mean), as an offset and not a factor, and the other hybrids' were larger still. In GaN about 0.07 eV of that comes from how the measured ones are defined. Changes within a host were good to 28%, and those over 0.1 eV had the right sign in 96% of pairs. Ten phonon energies were 37% too low, largely as they leave out the ions beyond the cell.", "light": "Missed. All 16 energies were too low, by 0.45 eV on average (17%; DD-r²SCAN's missed by 12% and HISS's by 11%) and by up to 1.3 in ZnO, though changes over 0.2 eV within a host all had the right sign. Ten widths in GaN were within 11% on average, but their order was unreliable.", "cross_sections": "Missed badly. 30 of 44 got a value. The 16 that release under three times their relaxation energy were off by a median factor of 10, and by up to 10⁵. The other 14 were off by a median factor of about 6,000, and by up to 10¹⁰ or more, nearly all too low, as were all 7 at attractive centres.", "barriers": "Missed. The cross-sections' own had a value for only 11, which missed by 0.02 eV on average, or as much as their size. Of the 16 classical barriers on the curves, 8 were under 0.1 eV, and the rest were 0.12 to 2.3 eV. So a high barrier or a small cross-section here doesn't show that the real capture is slow."}, "known_error": "A random sample, of 69 levels of 25 defects, was repeated in HSE06 in a cell about twice as large, at one k-point. In gaps over 2 eV the levels moved by 0.3% of the gap on average, the relaxation energies by 1.5% of their mean and the barriers by 5% of theirs. In narrower gaps those were 1.3%, 7% and 27%, the last mostly in a few cases. Cross-sections typically moved under twofold, but at worst by over 10⁵ (in Ge). By the later, fuller set of those repeats, about one in nine distances between the minima, and one in seven Huang–Rhys factors, moved by 10% or more. Searching 26 crossings in all coordinates changed their barriers by about 20% of their mean, and lowered 5 by over 0.1 eV. In a small cell, VASP's HSE06 repeated 172 sums of the two relaxation energies to 0.3% of their mean in the wider gaps, and to 0.5% in the narrower. In one more it ended in another electronic state, and was 55% higher. A barrier that rests on an extended curve is rough. Searching 61 defects again, with three times the random moves, found a lower state at 7 of their 183 stable charges (4%).", "definitions": "Q is the mass-weighted distance along the straight line from the higher charge's minimum (x = 0) to the lower's (x = 1). A charge's relaxation energy is its energy at the other's structure above its own minimum. Its phonon energy is from the cell's curvature along Q about that minimum, and its Huang–Rhys factor counts the phonons in its relaxation. A barrier on the curves is the least classical energy at which the two states meet, with the carrier at its band's edge. Tunnelling or a crossing off the line can make a real activation energy far lower, and a repulsive centre's field adds to it. Marcus's is (released − λ)²/4λ, for the mean relaxation energy λ, where the two are within twofold. A capture is inverted if it releases more than the final charge's relaxation energy. Light's energies are vertical ones, between the level and that band's edge. They're given where they lie in the gap and both charges keep the carrier on the defect, and don't show that it glows. A width is at half height, for a Gaussian. It takes one vibration along the line for all those in the cell, and so is narrower than they would give wherever soft and stiff ones both take part. A cross-section is for direct capture by many phonons alone, into one final structure, and is the coefficient over √(3kT/m), with the density-of-states mass. It leaves out capture through excited or hydrogen-like states, other vibrations, Auger capture and light, so a real one can be far larger. The carrier is taken to be in its band, though many oxides trap holes by themselves. A host's atom between the sites, with an empty site beside it, has sometimes just swung aside by about 1 Å, with its bonds whole. A small v is a vacancy.", "notes_with_values_in_HSE06_unless_they_name_another_method": ["Some of these results are doubtful; see the notes after them."], "band_gap_eV": {"HSE06": 1.35, "DD-r²SCAN": 1.35, "HISS": 1.72, "r²SCAN": 0.96}, "level_above_valence_band_eV": {"HSE06": 1.35, "DD-r²SCAN": 1.35, "HISS": 1.6, "r²SCAN": 1.1}, "distance_between_the_minima_u½Å": {"HSE06": 3.29, "DD-r²SCAN": 3.11, "HISS": 3.2, "r²SCAN": 3.01}, "longest_move_of_an_atom_Å": {"HSE06": 0.33, "DD-r²SCAN": 0.31, "HISS": 0.33, "r²SCAN": 0.3}, "part_of_each_relaxation_energy_from_ions_beyond_the_cell_eV": 0.01, "states": [{"charge": 0, "net_spin_μB": 1, "structure_in_HSE06": "One H lies between the sites, with 1 N at 1.04 Å and 4 Ga at 2.19 to 2.44 Å. One N lies 0.56 Å from a 4-fold site of As, with 1 H at 1.04 Å and 3 Ga at 2.04 Å. Those two atoms are 1.04 Å apart.", "relaxation_energy_eV": {"HSE06": 0.34, "DD-r²SCAN": 0.32, "HISS": 0.38, "r²SCAN": 0.28}, "phonon_energy_meV": {"HSE06": 15, "DD-r²SCAN": 16, "HISS": 17, "r²SCAN": 15}, "Huang_Rhys_factor": {"HSE06": 22.0, "DD-r²SCAN": 20.0, "HISS": 22.0, "r²SCAN": 18.0}}, {"charge": -1, "net_spin_μB": 0, "structure_in_HSE06": "One H lies between the sites, with 1 N at 1.04 Å and 4 Ga at 2.02 to 2.37 Å. One N lies 0.72 Å from a 4-fold site of As, with 1 H at 1.04 Å and 3 Ga at 2.02 Å. Those two atoms are 1.04 Å apart.", "relaxation_energy_eV": {"HSE06": 0.26, "DD-r²SCAN": 0.25, "HISS": 0.3, "r²SCAN": 0.2}, "phonon_energy_meV": {"HSE06": 15, "DD-r²SCAN": 16, "HISS": 17, "r²SCAN": 15}, "Huang_Rhys_factor": {"HSE06": 17.0, "DD-r²SCAN": 15.0, "HISS": 17.0, "r²SCAN": 13.0}}], "electron_capture": {"reaction": "N_As–H_i(0) + e⁻ → N_As–H_i(-1)", "centre": "neutral", "energy_released_eV": {"HSE06": 0.01, "DD-r²SCAN": 0.0, "HISS": 0.12, "r²SCAN": -0.14}, "barrier_on_the_curves_eV": {"HSE06": 0.07, "DD-r²SCAN": 0.07, "HISS": 0.03, "r²SCAN": 0.16}, "Marcus's_barrier_eV": {"HSE06": 0.07, "DD-r²SCAN": 0.07, "HISS": 0.03, "r²SCAN": 0.15}, "absorbed_light_that_frees_the_carrier_eV": {"HSE06": 0.34, "DD-r²SCAN": 0.32, "HISS": 0.49, "r²SCAN": 0.14}, "direct_multiphonon_cross_section_at_300_K_cm²": {"HSE06": 1.9e-15, "DD-r²SCAN": 1.8e-15, "HISS": 1.6e-14, "r²SCAN": 1.8e-17}, "its_range_among_the_hybrids_in_decades": 0.9, "in_HSE06": {"coupling_eV_per_u½Å": 0.059, "coupling_taken_at": "N_As–H_i(-1)", "Sommerfeld_factor_at_300_K": 1.0, "coefficient_at_300_K_cm³_per_s": 9.2e-08, "cross_section_cm²": {"150 K": 2.7e-16, "450 K": 3.3e-15}, "its_activation_energy_near_300_K_eV": 0.05}}, "hole_capture": {"reaction": "N_As–H_i(-1) + h⁺ → N_As–H_i(0)", "centre": "attractive", "energy_released_eV": {"HSE06": 1.35, "DD-r²SCAN": 1.35, "HISS": 1.6, "r²SCAN": 1.1}, "barrier_rests_on_an_extended_curve_in": "HSE06, DD-r²SCAN, HISS and r²SCAN", "barrier_on_the_curves_eV": {"HSE06": 0.83, "DD-r²SCAN": 0.84, "HISS": 1.11, "r²SCAN": 0.58}, "Marcus's_barrier_eV": {"HSE06": 0.9, "DD-r²SCAN": 1.01, "HISS": 1.19, "r²SCAN": 0.76}, "emitted_light_eV": {"HSE06": 1.01, "DD-r²SCAN": 1.03, "HISS": 1.23, "r²SCAN": 0.82}, "its_width_at_0_K_eV": {"HSE06": 0.18, "DD-r²SCAN": 0.18, "HISS": 0.2, "r²SCAN": 0.17}, "doubts_on_the_cross_section": "In HSE06 the capture releases over three times its relaxation energy, where one vibration gives far too little, and other routes usually take over. An attractive centre often captures much faster through its hydrogen-like states.", "direct_multiphonon_cross_section_at_300_K_cm²": {"HSE06": 1.1e-24, "DD-r²SCAN": "under 1e-24", "HISS": "under 1e-24", "r²SCAN": 5.3e-22}, "in_HSE06": {"coupling_eV_per_u½Å": 0.011, "coupling_taken_at": "N_As–H_i(-1)", "Sommerfeld_factor_at_300_K": 4.5, "coefficient_at_300_K_cm³_per_s": 1.6e-17, "cross_section_cm²": {"150 K": "under 1e-24", "450 K": 4.1e-22}}}, "agreement_between_methods": {"the_level_lies": {"in the gap's upper half": "HSE06 and HISS", "outside the gap": "DD-r²SCAN and r²SCAN"}, "the_lower_barrier_on_the_curves_is": {"the electron's": "HSE06, DD-r²SCAN, HISS and r²SCAN"}, "the_electron's_capture_is": {"not inverted": "HSE06, DD-r²SCAN, HISS and r²SCAN"}, "the_hole's_capture_is": {"inverted": "HSE06, DD-r²SCAN, HISS and r²SCAN"}, "range_of_λ_among_the_hybrids_as_percent_of_its_mean": 17}, "atoms_in_HSE06": {"orbital_that_takes_the_carrier": "By Löwdin's projections at x = 0.5 and one k-point, which can make like atoms differ, it has 42% on Ga4 (mostly p) and 8% on N1 (mostly p), and 9% on the half of the atoms that is furthest from the defect.", "bonds_and_near_distances_that_change_most_Å_from_0_to_-1": ["As3–Ga4 2.434 → 2.497", "As2–Ga4 2.432 → 2.491", "Ga4–As1 2.432 → 2.490", "Ga5–As1 2.442 → 2.416", "Ga6–As2 2.442 → 2.416", "As3–Ga7 2.442 → 2.417"], "columns": "atom | place at x = 0, in Å from the defect's middle | move to x = 1, in Å | moments at x = 0 and 1, in μB | Bader charges likewise", "nearest_atoms": ["N1 | 0.30 0.30 0.30 | 0.09 0.10 0.09 | 0.08 0.00 | -1.44 -1.48", "H1 | -0.30 -0.30 -0.30 | 0.09 0.10 0.09 | 0.07 0.00 | 0.30 0.33", "Ga1 | -1.14 1.32 1.32 | 0.02 0.02 0.02 | 0.02 0.00 | 1.04 1.04", "Ga2 | 1.32 1.32 -1.14 | 0.02 0.02 0.02 | 0.02 0.00 | 1.04 1.04", "Ga3 | 1.32 -1.14 1.32 | 0.01 0.02 0.01 | 0.02 0.00 | 1.04 1.04", "Ga4 | -1.56 -1.56 -1.56 | 0.19 0.18 0.19 | 0.36 0.00 | 0.55 0.38", "As1 | -0.05 -2.91 -2.91 | -0.06 0.02 0.01 | 0.06 0.00 | -0.81 -0.81", "As2 | -2.91 -2.91 -0.05 | 0.01 0.02 -0.06 | 0.06 0.00 | -0.81 -0.81", "As3 | -2.91 -0.05 -2.91 | 0.02 -0.06 0.02 | 0.06 0.00 | -0.82 -0.82", "Ga5 | -1.46 -4.32 -4.32 | 0.01 0.00 0.00 | 0.03 0.00 | 0.81 0.80", "Ga6 | -4.32 -4.32 -1.46 | 0.00 0.00 0.01 | 0.03 0.00 | 0.81 0.80", "Ga7 | -4.32 -1.46 -4.32 | 0.00 0.01 0.00 | 0.02 0.00 | 0.81 0.81"]}, "curves_in_HSE06": {"columns": "x | Q in u½Å | the cell's energy in eV above its own minimum, of N_As–H_i(0) | of N_As–H_i(-1). Brackets mark a point that the curve leaves out, as one charge's electrons are changing their state there or before it, and a dash one that wasn't obtained.", "points": ["-3.35 | -11.02 | 1.740 | –", "-2.44 | -8.01 | 0.935 | –", "-1.52 | -5.01 | 0.501 | (1.006)", "-0.67 | -2.21 | 0.123 | (0.572)", "0.00 | 0.00 | 0.000 | 0.249", "0.25 | 0.82 | 0.019 | 0.149", "0.50 | 1.64 | 0.078 | 0.070", "0.75 | 2.47 | 0.180 | 0.018", "1.00 | 3.29 | 0.324 | 0.000", "1.70 | 5.58 | 0.960 | 0.163", "2.32 | 7.63 | 1.801 | 0.615", "2.96 | 9.75 | (2.735) | 1.401", "3.65 | 12.02 | – | 2.592"]}, "host_crystal": {"primitive_cell_Å": ["2.8340 -2.8341 0.0000", "-2.8340 0.0000 -2.8340", "2.8340 2.8341 0.0000"], "supercell_matrix": [[3, 6, 3], [3, 0, 3], [3, 0, -3]], "nearest_image_Å": 17, "means_over_directions_in_r²SCAN": {"optical_permittivity": 11.67, "static_permittivity": 13.6, "mean_longitudinal_optical_phonon_meV": 36}, "masses_of_one_band_and_valley_in_HSE06": {"electron": {"density_of_states": 0.061, "harmonic_mean": 0.061}, "hole": {"density_of_states": 0.58, "harmonic_mean": 0.13}}}, "notes_on_the_results": {"notes_with_values_in_HSE06_unless_they_name_another_method": ["This N_As–H_i(-1) lies 0.25 eV above the lowest that was found at that charge, and so is metastable. The level between the two charges' lowest states is at 1.09 eV from the valence band's edge.", "In DD-r²SCAN and r²SCAN the level lies outside the gap, so one of the two charges would give up its carrier to a band.", "In this host bonds that should be equal can come out slightly unequal. "]}, "run_times": ["HSE06 relaxation and search for lower electronic states in our DFT code, 4 runs (217 atoms): 42 to 76 s each on one H100.", "HSE06 in our DFT code: both charges' relaxations, the points of both curves, and the searches for lower electronic states (217 atoms): 419 s on one H100.", "HSE06 relaxation of the perfect supercell, and band edges in the primitive cell, in our DFT code (216 atoms): 14 s on one H200.", "HSE06 electron–phonon couplings with the band edges in our DFT code (217 atoms): 580 s on one H100.", "DD-r²SCAN in our DFT code: both charges' relaxations, the points of both curves, and the searches for lower electronic states (217 atoms): 582 s on one H100.", "DD-r²SCAN relaxation of the perfect supercell, and band edges in the primitive cell, in our DFT code (216 atoms): 17 s on one H100.", "HISS in our DFT code: both charges' relaxations, the points of both curves, and the searches for lower electronic states (217 atoms): 507 s on one H100.", "HISS relaxation of the perfect supercell, and band edges in the primitive cell, in our DFT code (216 atoms): 37 s on one H100.", "r²SCAN in our DFT code: both charges' relaxations, the points of both curves, and the searches for lower electronic states (217 atoms): 3,419 s on 32 vCPUs (AMD EPYC 9755).", "r²SCAN relaxation of the perfect supercell, and band edges in the primitive cell, in our DFT code (216 atoms): 69 s on 32 vCPUs (AMD EPYC 9755)."]}